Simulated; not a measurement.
{"series": "Capture at the levels of P_i in zinc-blende InP", "what_changes": "the charge", "about": "These values are gathered from the members' own records, and the series may have further members that aren't given here. A pair of members is compared in the methods that have both. The methods disagree on it if two put it in opposite orders, each by more than any stated margin, and it's otherwise too close to tell if one is within that margin. Signs are counted likewise. A percentage is null where the mean size is within the margin. Agreement between methods doesn't show that they're right.", "quantities": [{"quantity": "the level above the valence band, in eV", "methods_and_checks": ["DFT, in supercells of 120 to 224 sites, with the screened hybrid HSE06, r²SCAN with 1/ε∞ of exact exchange (DD-r²SCAN), the middle-range hybrid HISS and plain r²SCAN. Each has its own band edges and its own curves, along the line between the two charges' minima. A small v is a vacancy. HSE06's levels passed their lab check, missing 55 measured ones, mostly in Si, Ge and GaN, by 0.13 eV on average (10% of the gap), while HISS's and r²SCAN's failed it. HSE06's differences within a host missed by 0.14 eV, nearly their own mean size, its only three in oxides were about 0.4 eV too shallow, and no gate oxide or silicon nitride was checked."], "members": [{"member": "(+3/+2)", "note": "+2 is never the stable charge. Its own record has further notes. It's outside the gap in r²SCAN.", "HSE06": 0.25, "DD-r²SCAN": 0.19, "HISS": 0.32, "r²SCAN": 0.0}, {"member": "(+1/0)", "note": "Its own record has further notes.", "HSE06": 0.98, "DD-r²SCAN": 0.95, "HISS": 1.08, "r²SCAN": 0.73}, {"member": "(0/-1)", "note": "Its own record has further notes. It's outside the gap in r²SCAN.", "HSE06": 1.3, "DD-r²SCAN": 1.33, "HISS": 1.52, "r²SCAN": 1.06}], "agreement": {"margin": 0.03, "all methods": {"on_each_member's_sign": {"disagree": 0}, "on_each_pair's_order": {"disagree": 0}}, "DD-r²SCAN against HSE06": {"on_each_member's_sign": {"disagree": 0}, "on_each_pair's_order": {"disagree": 0}, "mean_difference": -0.02, "mean_absolute_difference_as_percent_of_the_mean_size": 4.7, "mean_absolute_difference_in_changes_between_members_as_percent_of_their_mean_size": 8.6}, "HISS against HSE06": {"on_each_member's_sign": {"disagree": 0}, "on_each_pair's_order": {"disagree": 0}, "mean_difference": 0.13, "mean_absolute_difference_as_percent_of_the_mean_size": 15.4, "mean_absolute_difference_in_changes_between_members_as_percent_of_their_mean_size": 14.3}, "r²SCAN against HSE06": {"on_each_member's_sign": {"disagree": 0}, "on_each_pair's_order": {"disagree": 0}, "mean_difference": -0.247, "mean_absolute_difference_as_percent_of_the_mean_size": 29.2}}}, {"quantity": "the mean of the two charges' relaxation energies, in eV", "methods_and_checks": ["DFT, in supercells of 120 to 224 sites, with the screened hybrid HSE06, r²SCAN with 1/ε∞ of exact exchange (DD-r²SCAN), the middle-range hybrid HISS and plain r²SCAN. Each has its own band edges and its own curves, along the line between the two charges' minima. A small v is a vacancy. These missed their lab check: 20 in HSE06, mostly in GaN, were too large by 0.17 eV on average (53% of their mean), as an offset and not a factor, though changes within a host were good to 28%."], "members": [{"member": "(+3/+2)", "note": "+2 is never the stable charge. Its own record has further notes.", "HSE06": 0.67, "DD-r²SCAN": 0.68, "HISS": 0.78, "r²SCAN": 0.61}, {"member": "(+1/0)", "note": "Its own record has further notes. HSE06's, DD-r²SCAN's, HISS's and r²SCAN's rest on an extended curve.", "HSE06": 0.89, "DD-r²SCAN": 0.9, "HISS": 1.01, "r²SCAN": 0.85}, {"member": "(0/-1)", "note": "Its own record has further notes.", "HSE06": 0.33, "DD-r²SCAN": 0.32, "HISS": 0.37, "r²SCAN": 0.29}], "agreement": {"margin": 0.03, "all methods": {"on_each_member's_sign": {"disagree": 0}, "on_each_pair's_order": {"disagree": 0}}, "DD-r²SCAN against HSE06": {"on_each_member's_sign": {"disagree": 0}, "on_each_pair's_order": {"disagree": 0}, "mean_difference": 0.00333, "mean_absolute_difference_in_changes_between_members_as_percent_of_their_mean_size": 3.6}, "HISS against HSE06": {"on_each_member's_sign": {"disagree": 0}, "on_each_pair's_order": {"disagree": 0}, "mean_difference": 0.09, "mean_absolute_difference_as_percent_of_the_mean_size": 14.3, "mean_absolute_difference_in_changes_between_members_as_percent_of_their_mean_size": 14.3}, "r²SCAN against HSE06": {"on_each_member's_sign": {"disagree": 0}, "on_each_pair's_order": {"disagree": 0}, "mean_difference": -0.0467, "mean_absolute_difference_as_percent_of_the_mean_size": 7.4, "mean_absolute_difference_in_changes_between_members_as_percent_of_their_mean_size": 3.6}}}, {"quantity": "the classical barrier to capturing an electron, in eV, where the level is in the gap and the curves give one under 2.5", "methods_and_checks": ["DFT, in supercells of 120 to 224 sites, with the screened hybrid HSE06, r²SCAN with 1/ε∞ of exact exchange (DD-r²SCAN), the middle-range hybrid HISS and plain r²SCAN. Each has its own band edges and its own curves, along the line between the two charges' minima. A small v is a vacancy. These missed their lab check: half of 16 in HSE06 were 0.12 to 2.3 eV where the measured activation energy is under 0.09, so a high one doesn't show that the real capture is slow."], "members": [{"member": "(+3/+2)", "note": "+2 is never the stable charge. Its own record has further notes. HSE06's and DD-r²SCAN's rest on an extended curve."}, {"member": "(+1/0)", "note": "Its own record has further notes. DD-r²SCAN's, HISS's and r²SCAN's rest on an extended curve."}, {"member": "(0/-1)", "note": "Its own record has further notes.", "DD-r²SCAN": 0.06, "HISS": 0.06}]}, {"quantity": "the classical barrier to capturing a hole, in eV, where the level is in the gap and the curves give one under 2.5", "methods_and_checks": ["DFT, in supercells of 120 to 224 sites, with the screened hybrid HSE06, r²SCAN with 1/ε∞ of exact exchange (DD-r²SCAN), the middle-range hybrid HISS and plain r²SCAN. Each has its own band edges and its own curves, along the line between the two charges' minima. A small v is a vacancy. These missed their lab check: half of 16 in HSE06 were 0.12 to 2.3 eV where the measured activation energy is under 0.09, so a high one doesn't show that the real capture is slow."], "members": [{"member": "(+3/+2)", "note": "+2 is never the stable charge. Its own record has further notes.", "HSE06": 0.08, "HISS": 0.08}, {"member": "(+1/0)", "note": "Its own record has further notes. HSE06's is not found, as the level stops moving.", "r²SCAN": 0.0}, {"member": "(0/-1)", "note": "Its own record has further notes. HSE06's is 1.6 to over 2.5, by where the extension begins. HISS's rests on an extended curve. In HSE06 the range of the hole's barrier includes an extension from a point at which two orbitals seem to mix, which tends to be too high."}]}]}